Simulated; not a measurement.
{"formula": "Ba8Y4CuW3O24", "space_group": "I4/mmm", "property": "phonon spectrum", "method": {"name": "harmonic phonons by finite displacements in r²SCAN", "program": "Our DFT code for the forces and phonopy 4.13 for the interpolation, with our own scripts for the force constants and sums", "known_error": "In our tests of r²SCAN, 11 of 136 crystals with a measured structure had an imaginary mode, and in 7 crystals whose lowest mode was at 20i to 73i cm⁻¹, VASP's lay within 9 cm⁻¹ of it."}, "notes": ["The force constants are from frozen waves at 5 distinct wavevectors, on a superlattice that is at least 16 Å across.", "Its magnetic state has less symmetry than its space group, as has any distortion that comes with it, which can split modes, and where it makes two kinds of one named point, the softer is listed.", "The LO–TO splitting is from Born charges and ε∞ found by perturbation theory in our DFT code with PBEsol+U, on the crystal as relaxed in PBEsol+U, with a U of 7 eV on Cu and 6.2 eV on W, so the longitudinal modes and the highest frequency are less sure than the rest.", "The zone's boundary is listed only where a wave doubles the cell.", "But for a few atoms, the crystal's cell is nearly 4 copies of a smaller one.", "The smaller cell's bands and phonon branches are folded into this one's zone, so a gap may be direct, or a state or mode lie at Γ, only by that folding.", "The dispersion's lines are in the reciprocal axes of the conventional cell, and run from Γ up to the wave that doubles the primitive cell. A point with * is interpolated, which is least sure for the lowest branches, and can make a real mode imaginary. At ζ = 0 the longitudinal modes have their shift for that direction. The moments make some equivalent directions unlike. Each line is only one of those, and its indices don't say which. Only the lowest and the highest modes are listed, and … stands for the rest.", "A negative frequency is an imaginary one.", "Wavevectors q are in the reciprocal axes of the conventional cell.", "The values leave out spin–orbit coupling.", "The remaining notes are on the crystal's structure and ground state.", "r²SCAN binds monovalent Cu in oxides too weakly against divalent Cu and the metal, by about 0.1 eV for each Cu atom in our test against measurement. So it makes Cu₂O unstable against CuO and Cu, though the real one is stable.", "r²SCAN can choose the wrong magnetic order, or give one to a crystal that really has none."], "caution": "Some of these results are doubtful; see the notes after them.", "values": {"has_imaginary_modes": true, "most_imaginary_frequency_cm-1": -57, "most_imaginary_at": "Γ", "highest_frequency_cm-1": 867, "optical_frequencies_at_gamma_cm-1": [-57, -50, -50, 66, 68, 69, 69, 69, 70, 70, 74, 74, 75, 81, 85, 85, 86, 87, 87, 89, 95, 95, 96, 97, 99, 99, 100, 100, 104, 104, 106, 117, 122, 122, 124, 124, 128, 131, 144, 144, 146, 155, 155, 174, 176, 176, 186, 186, 188, 190, 190, 204, 211, 211, 211, 211, 216, 216, 225, 236, 236, 237, 237, 238, 238, 248, 251, 256, 256, 270, 278, 278, 287, 287, 305, 313, 329, 334, 334, 347, 347, 364, 364, 373, 398, 398, 403, 408, 417, 417, 427, 427, 430, 471, 500, 502, 502, 510, 535, 552, 561, 561, 564, 572, 572, 574, 574, 592, 605, 617, 638, 704, 720, 760, 834, 845, 867], "frequencies_at_zone_boundary_cm-1": {"q = (0, 0, 1)": [-53, -17, -17, 51, 51, 54, 54, 64, 69, 69, 70, 70, 74, 74, 77, 78, 80, 82, 84, 84, 88, 88, 92, 92, 93, 98, 98, 99, 99, 99, 103, 103, 103, 104, 113, 113, 119, 119, 131, 137, 142, 142, 145, 155, 164, 164, 173, 176, 179, 188, 188, 190, 190, 198, 207, 207, 208, 208, 210, 211, 215, 225, 225, 229, 229, 233, 235, 238, 238, 247, 259, 259, 281, 281, 282, 282, 313, 325, 331, 335, 335, 336, 336, 373, 377, 377, 391, 396, 396, 410, 414, 414, 416, 417, 430, 430, 478, 502, 502, 502, 516, 521, 562, 562, 573, 573, 574, 575, 575, 577, 598, 605, 634, 702, 711, 724, 754, 834, 847, 867], "q = (1/2, 0, 1/2)": [-27, 54, 56, 57, 59, 60, 61, 68, 69, 72, 73, 76, 78, 83, 84, 86, 88, 89, 90, 90, 91, 95, 95, 97, 99, 99, 100, 100, 102, 102, 104, 105, 106, 114, 115, 124, 128, 128, 132, 134, 138, 143, 149, 150, 155, 158, 169, 169, 178, 183, 184, 188, 194, 195, 196, 198, 202, 212, 212, 221, 225, 225, 227, 229, 232, 236, 238, 240, 250, 257, 260, 273, 276, 276, 284, 291, 303, 305, 310, 318, 343, 349, 349, 364, 375, 377, 382, 394, 395, 410, 414, 416, 419, 420, 422, 424, 441, 493, 503, 520, 533, 534, 554, 562, 566, 572, 573, 577, 590, 596, 611, 614, 631, 701, 716, 747, 761, 836, 837, 865], "q = (1/2, 1/2, 0)": [53, 58, 58, 58, 63, 64, 68, 68, 71, 72, 72, 73, 78, 81, 82, 83, 83, 85, 89, 89, 91, 95, 96, 98, 98, 99, 101, 105, 106, 107, 116, 116, 118, 119, 119, 127, 127, 128, 131, 134, 140, 148, 148, 154, 156, 159, 167, 174, 180, 188, 188, 190, 192, 194, 199, 200, 204, 208, 210, 218, 221, 222, 227, 229, 229, 231, 232, 234, 252, 256, 259, 267, 273, 274, 284, 287, 312, 315, 319, 320, 324, 342, 345, 367, 380, 384, 391, 394, 398, 400, 401, 406, 416, 416, 417, 422, 429, 486, 520, 521, 532, 543, 551, 565, 568, 576, 576, 595, 605, 608, 608, 613, 626, 712, 716, 761, 771, 833, 833, 864]}, "dispersion_cm-1": {"(ζ, 0, 0)": {"ζ = 0": [-57, -50, -50, 0, 0, 0, 66, 68, 69, 69, 70, 70, 74, 74, 74, 75, 81, 85, 85, "…", 720, 760, 834, 845, 867], "ζ = 1/2*": [-36, 49, 50, 58, 59, 62, 64, 67, 69, 71, 75, 76, 77, 84, 86, 86, "…", 751, 757, 837, 837, 865], "ζ = 1": [-53, -17, -17, 51, 51, 54, 54, 64, 69, 69, 70, 70, 74, 74, 77, 78, 80, 81, 84, 84, 88, "…", 724, 754, 834, 847, 867]}, "(ζ, ζ, 0)": {"ζ = 0": [-57, -50, -50, 0, 0, 0, 66, 68, 69, 69, 70, 70, 74, 74, 74, 75, 81, 85, 85, "…", 720, 760, 834, 845, 867], "ζ = 1/4*": [5, 29, 39, 42, 52, 65, 68, 69, 69, 71, 72, 72, 75, 75, 78, "…", 738, 766, 833, 841, 866], "ζ = 1/2": [53, 58, 58, 58, 63, 64, 68, 68, 71, 72, 72, 73, 78, 81, 82, "…", 761, 771, 833, 833, 864]}, "(0, 0, ζ)": {"ζ = 0": [-57, -50, -50, 0, 0, 0, 66, 68, 69, 69, 69, 70, 70, 74, 74, 75, 81, 85, 85, 87, 87, 87, "…", 720, 766, 834, 845, 867], "ζ = 1/2*": [-55, -30, -30, 29, 29, 55, 65, 66, 66, 69, 69, 70, 70, 73, 73, 77, 81, 84, 84, 86, "…", 722, 761, 834, 846, 867], "ζ = 1": [-53, -17, -17, 51, 51, 54, 54, 64, 69, 69, 70, 70, 74, 74, 77, 78, 80, 81, 84, 84, 88, "…", 724, 754, 834, 847, 867]}}, "density_of_states": {"bin_width_cm-1": 50, "percent_of_modes": [2, 20, 13, 10, 11, 6, 5, 5, 7, 1, 4, 6, 3, 0, 2, 1, 2, 1], "percent_imaginary": 0.7}, "mean_frequency_cm-1": null, "zero_point_energy_meV_per_atom": null, "vibrational_entropy_J_per_K_mol_atoms": null, "isochoric_heat_capacity_J_per_K_mol_atoms": null}, "structure": {"cell": {"a": 8.372, "c": 17.082}, "sites": [["Ba", "16m", 0.2319, 0.2319, 0.1183], ["Y", "4c", 0, 0.5, 0], ["Y", "4e", 0, 0, 0.2579], ["Cu", "2a", 0, 0, 0], ["W", "2b", 0, 0, 0.5], ["W", "4d", 0, 0.5, 0.25], ["O", "4e", 0, 0, 0.1352], ["O", "4e", 0, 0, 0.3888], ["O", "8g", 0, 0.5, 0.1355], ["O", "8i", 0.2424, 0, 0], ["O", "8j", 0.2692, 0.5, 0], ["O", "16n", 0, 0.2712, 0.2537]], "relaxed_in": "r²SCAN", "starting_structure": "a calculated one from the Materials Project"}, "ground_state": {"method": "r²SCAN", "program": "our DFT code", "energy_above_hull_meV_per_atom": 23, "magnetic_order": "antiferromagnetic"}, "notes_on_the_results": {"notes": ["There are imaginary modes at 3 of the 5 wavevectors that were calculated. The lowest calculated mode is 57i cm⁻¹ at Γ. It has 100% of its kinetic energy on O, and moves the atoms mostly perpendicular to c. O moves furthest. So the crystal would distort at 0 K, unless zero-point motion prevents it. Heat can make such a structure stable, which harmonic phonons can't show.", "The optical frequencies at Γ are without the shift of the longitudinal modes, which takes none above the highest.", "The sums over the modes don't count as values, since they need every mode to be real. With every imaginary mode, which is 0.7% of all, taken as a real one of the same size, the sums over the zone give a mean frequency of 280 cm⁻¹, a zero-point energy of 52.1 meV per atom, and at 298 K an entropy of 27.1 and a heat capacity of 20.7 J/(K·mol of atoms). The lowest gap in the spectrum runs from 618 to 625 cm⁻¹.", "The forces are those of its calculated antiferromagnetic order at 0 K.", "The remaining notes are on the crystal's structure and ground state.", "Without a U, the gap in r²SCAN of a compound with moments on an open d shell can be several times too narrow."]}, "run_times": {"this_property": ["Our DFT code, r²SCAN single point, 150 runs (spin-polarised): from 2.7 min (80 atoms, 4×4×4 k-mesh) to 21 min (160 atoms, 32 k-points) on 16 vCPUs, summing to 27 h.", "Our DFT code, r²SCAN single point, 9 runs (160 atoms, 32 k-points, spin-polarised): 5.1 to 8.9 min each on 32 vCPUs (AMD EPYC), summing to 69 min.", "Our DFT code, PBEsol+U single point, 3 runs (80 atoms, spin-polarised): from 25 s (8 k-points) to 41 s (48 k-points) on 16 vCPUs (AMD EPYC), summing to 96 s.", "Our DFT code, PBEsol+U search for the lowest filling of the orbitals (80 atoms, 4 k-points, spin-polarised, light settings): 3.4 min on 16 vCPUs (AMD EPYC).", "Our DFT code, PBEsol+U relaxation (80 atoms, 8 k-points, spin-polarised, 7 steps): 60 s on 16 vCPUs (AMD EPYC).", "Our DFT code, PBEsol+U single point with band energies, 3 runs (80 atoms, 48 k-points, spin-polarised): from 86 s to 2.2 min (both of those: bands at 27 k-points) on 16 vCPUs (AMD EPYC), summing to 5.3 min.", "Our DFT code, PBEsol+U DFPT permittivity and Born charges with their ground state (80 atoms, 16 k-points, further k-points of its own for the field's response, spin-polarised): 5.2 min on 16 vCPUs (AMD EPYC).", "phonopy, phonon spectrum and thermal properties from given force constants (40 atoms): 21 s on 4 vCPUs (Intel Xeon).", "phonopy, phonon density of states from given force constants (40 atoms): 3 s on 4 vCPUs (Intel Xeon).", "phonopy, phonon dispersion from given force constants (40 atoms): 2 s on 4 vCPUs (Intel Xeon).", "Together these used 481 vCPU-hours."]}}